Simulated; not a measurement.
{"material": "amorphous Y₀.₇Ta₀.₃O₁.₈ on 4H-SiC", "family": "amorphous insulators on GaN and silicon carbide", "design": {"channel": "4H-SiC", "host": "Y", "guest": "Ta", "share": 0.3, "nitrogen": 0}, "what": "one periodic stack of amorphous Y₀.₇Ta₀.₃O₁.₈ and 4H-SiC(0001), with two interfaces", "formula": "Ta10Y24C120H24O73Si120", "method": "Quenched from the melt with the learned potential PET-MAD, and partly relaxed in r²SCAN with the channel's inner planes held. The barriers use this stack's line-up, HSE06 edges for the channel, and dielectric-dependent PBE0 edges for the vibrating glass. The channel is two mirrored halves, whose backs are capped with hydrogen and face each other across a gap.", "check_against_measurements": {"summary": "Barriers for holes were compared with 18 photoemission values from three groups, mostly of simple oxides on GaN. A change of insulator within one group's values was 0.63 eV off, against 1.03 eV for predicting no change, but among the metal oxides alone it was hardly better than predicting no change. Barriers for electrons failed the same check (1.6 eV off, no better than no change), and oxynitrides, the interface's own dipole and the other properties are unchecked.", "properties": {"barrier for holes": {"bar": "missed, with an error in a change of 0.63 eV, where 0.5 was allowed and predicting no change gives 1.03", "least_change_taken_as_resolved": "0.65 eV"}}, "failed": {"barrier for electrons": "an error in a change of 1.63 eV, against a bar of 0.50 and 1.60 for predicting no change"}}, "known_limit": "Against 12 measured cases on GaN and SiC, ten of this method's conduction edges were within about 0.8 eV, as often high as low. MgO's was about 3 eV too low, and that of an oxide of Al and Ti 1.5 eV too high. So a change in the barrier for electrons between insulators was no better than predicting none.", "caveats": ["By our own rule, a cell is partly crystallised if its cations' strongest Bragg peak is over half a perfect crystal's. Glassy ones have 0.15 to 0.4 of it, and some lie between.", "The hybrid's gaps of these glasses can miss those of real films by about 2 eV either way. Silica's is 9.9 eV against a measured 8.9 (Afanas'ev and Stesmans, 2000), and MgO's barriers on GaN are 2.3 eV for holes and 0.1 for electrons, against a measured 1.2 and 2.8 (Supardan and colleagues, 2019)."], "quench_ps": 13.8, "partly_crystallised": false, "strongest_bragg_peak_of_the_cations": 0.335, "barriers_ev": {"electrons": 0.423, "holes": 2.313}, "r2scan_gap_at_one_k_point_ev": 1.462, "largest_force_left_ev_angstrom": 0.21, "structure_from_learned_potential": {"lattice_angstrom": [[9.228, 5.328, 0.0], [-9.228, 5.328, 0.0], [0.0, 0.0, 45.363]], "sites_fractional": [["Si", 0.0049, 0.5037, 0.6053], ["Si", 0.1569, 0.8322, 0.604], ["Si", 0.0036, 0.0096, 0.6037], ["Si", 0.1683, 0.336, 0.6055], ["Si", 0.3333, 0.6774, 0.6036], ["Si", 0.3356, 0.1641, 0.6055], ["Si", 0.4927, 0.504, 0.6045], ["Si", 0.6702, 0.8382, 0.6042], ["Si", 0.5052, 0.0043, 0.6032], ["Si", 0.6658, 0.3398, 0.6059], ["Si", 0.8272, 0.6643, 0.6051], ["Si", 0.8332, 0.1711, 0.6047], ["C", 0.1647, 0.6703, 0.5898], ["C", 0.3328, 0.9977, 0.5908], ["C", 0.1724, 0.172, 0.5906], ["C", 0.3289, 0.5054, 0.5905], ["C", 0.504, 0.8378, 0.5899], ["C", 0.4986, 0.3365, 0.5915], ["C", 0.6637, 0.668, 0.5907], ["C", 0.8347, 0.0058, 0.5903], ["C", 0.6682, 0.1737, 0.5907], ["C", 0.835, 0.502, 0.5914], ["C", 0.9932, 0.8355, 0.5906], ["C", 0.0012, 0.3346, 0.5912], ["Si", 0.166, 0.667, 0.5486], ["Si", 0.3331, 0.9995, 0.5489], ["Si", 0.1681, 0.168, 0.549], ["Si", 0.3322, 0.5006, 0.5489], ["Si", 0.5007, 0.8338, 0.5484], ["Si", 0.4997, 0.3337, 0.5494], ["Si", 0.6662, 0.6669, 0.5489], ["Si", 0.8336, 0.0011, 0.5487], ["Si", 0.6671, 0.1684, 0.5488], ["Si", 0.8336, 0.5003, 0.5493], ["Si", 0.9984, 0.8333, 0.5489], ["Si", 0.0003, 0.3334, 0.5492], ["C", 0.1667, 0.5, 0.5348], ["C", 0.3333, 0.8333, 0.5348], ["C", 0.1667, 1.0, 0.5348], ["C", 0.3333, 0.3333, 0.5348], ["C", 0.5, 0.6667, 0.5348], ["C", 0.5, 0.1667, 0.5348], ["C", 0.6667, 0.5, 0.5348], ["C", 0.8333, 0.8333, 0.5348], ["C", 0.6667, 1.0, 0.5348], ["C", 0.8333, 0.3333, 0.5348], ["C", 0.0, 0.6667, 0.5348], ["C", 0.0, 0.1667, 0.5348], ["Si", 0.1667, 0.5, 0.4931], ["Si", 0.3333, 0.8333, 0.4931], ["Si", 0.1667, 1.0, 0.4931], ["Si", 0.3333, 0.3333, 0.4931], ["Si", 0.5, 0.6667, 0.4931], ["Si", 0.5, 0.1667, 0.4931], ["Si", 0.6667, 0.5, 0.4931], ["Si", 0.8333, 0.8333, 0.4931], ["Si", 0.6667, 1.0, 0.4931], ["Si", 0.8333, 0.3333, 0.4931], ["Si", 0.0, 0.6667, 0.4931], ["Si", 0.0, 0.1667, 0.4931], ["C", 0.1667, 0.6667, 0.4792], ["C", 0.3333, 0.0, 0.4792], ["C", 0.1667, 0.1667, 0.4792], ["C", 0.3333, 0.5, 0.4792], ["C", 0.5, 0.8333, 0.4792], ["C", 0.5, 0.3333, 0.4792], ["C", 0.6667, 0.6667, 0.4792], ["C", 0.8333, 0.0, 0.4792], ["C", 0.6667, 0.1667, 0.4792], ["C", 0.8333, 0.5, 0.4792], ["C", 0.0, 0.8333, 0.4792], ["C", 0.0, 0.3333, 0.4792], ["Si", 0.1667, 0.6667, 0.4376], ["Si", 0.3333, 0.0, 0.4376], ["Si", 0.1667, 0.1667, 0.4376], ["Si", 0.3333, 0.5, 0.4376], ["Si", 0.5, 0.8333, 0.4376], ["Si", 0.5, 0.3333, 0.4376], ["Si", 0.6667, 0.6667, 0.4376], ["Si", 0.8333, 0.0, 0.4376], ["Si", 0.6667, 0.1667, 0.4376], ["Si", 0.8333, 0.5, 0.4376], ["Si", 0.0, 0.8333, 0.4376], ["Si", 0.0, 0.3333, 0.4376], ["C", 1.0, 0.5, 0.4238], ["C", 0.1667, 0.8333, 0.4238], ["C", 0.0, 0.0, 0.4238], ["C", 0.1667, 0.3333, 0.4238], ["C", 0.3333, 0.6667, 0.4238], ["C", 0.3333, 0.1667, 0.4238], ["C", 0.5, 0.5, 0.4238], ["C", 0.6667, 0.8333, 0.4238], ["C", 0.5, 1.0, 0.4238], ["C", 0.6667, 0.3333, 0.4238], ["C", 0.8333, 0.6667, 0.4238], ["C", 0.8333, 0.1667, 0.4238], ["Si", 1.0, 0.5, 0.3821], ["Si", 0.1667, 0.8333, 0.3821], ["Si", 0.0, 0.0, 0.3821], ["Si", 0.1667, 0.3333, 0.3821], ["Si", 0.3333, 0.6667, 0.3821], ["Si", 0.3333, 0.1667, 0.3821], ["Si", 0.5, 0.5, 0.3821], ["Si", 0.6667, 0.8333, 0.3821], ["Si", 0.5, 1.0, 0.3821], ["Si", 0.6667, 0.3333, 0.3821], ["Si", 0.8333, 0.6667, 0.3821], ["Si", 0.8333, 0.1667, 0.3821], ["C", 0.1667, 0.6667, 0.3682], ["C", 0.3333, 0.0, 0.3682], ["C", 0.1667, 0.1667, 0.3682], ["C", 0.3333, 0.5, 0.3682], ["C", 0.5, 0.8333, 0.3682], ["C", 0.5, 0.3333, 0.3682], ["C", 0.6667, 0.6667, 0.3682], ["C", 0.8333, 0.0, 0.3682], ["C", 0.6667, 0.1667, 0.3682], ["C", 0.8333, 0.5, 0.3682], ["C", 0.0, 0.8333, 0.3682], ["C", 0.0, 0.3333, 0.3682], ["H", 0.1667, 0.6667, 0.3446], ["H", 0.3333, 0.0, 0.3446], ["H", 0.1667, 0.1667, 0.3446], ["H", 0.3333, 0.5, 0.3446], ["H", 0.5, 0.8333, 0.3446], ["H", 0.5, 0.3333, 0.3446], ["H", 0.6667, 0.6667, 0.3446], ["H", 0.8333, 0.0, 0.3446], ["H", 0.6667, 0.1667, 0.3446], ["H", 0.8333, 0.5, 0.3446], ["H", 0.0, 0.8333, 0.3446], ["H", 0.0, 0.3333, 0.3446], ["Si", 0.9992, 0.4983, 0.9983], ["Si", 0.1662, 0.8358, 0.9993], ["Si", 0.0023, 0.004, 0.999], ["Si", 0.1684, 0.3334, 0.9982], ["Si", 0.3341, 0.6688, 0.0077], ["Si", 0.3332, 0.1669, 0.9992], ["Si", 0.51, 0.5078, 0.0003], ["Si", 0.6705, 0.8384, 0.0024], ["Si", 0.5004, 0.0064, 0.9988], ["Si", 0.6676, 0.3353, 0.9973], ["Si", 0.8363, 0.673, 0.0014], ["Si", 0.835, 0.1682, 0.9986], ["C", 0.1658, 0.6673, 0.0134], ["C", 0.3332, 0.0006, 0.0137], ["C", 0.1689, 0.1695, 0.0138], ["C", 0.3369, 0.502, 0.013], ["C", 0.5006, 0.8379, 0.0137], ["C", 0.5015, 0.3359, 0.0129], ["C", 0.6704, 0.6717, 0.0155], ["C", 0.8358, 0.0042, 0.0143], ["C", 0.6682, 0.1694, 0.013], ["C", 0.8342, 0.5024, 0.0128], ["C", 0.0027, 0.8371, 0.0141], ["C", 0.0022, 0.3349, 0.0129], ["Si", 0.1656, 0.6666, 0.056], ["Si", 0.3332, 0.0007, 0.0551], ["Si", 0.1667, 0.1668, 0.055], ["Si", 0.3335, 0.499, 0.0559], ["Si", 0.5005, 0.8351, 0.0563], ["Si", 0.5006, 0.3335, 0.0548], ["Si", 0.6678, 0.6672, 0.0563], ["Si", 0.8346, 0.0014, 0.0555], ["Si", 0.6671, 0.1678, 0.0547], ["Si", 0.8329, 0.4995, 0.0548], ["Si", 0.0007, 0.8346, 0.0555], ["Si", 0.9997, 0.3328, 0.0547], ["C", 0.1667, 0.5, 0.0693], ["C", 0.3333, 0.8333, 0.0693], ["C", 0.1667, 1.0, 0.0693], ["C", 0.3333, 0.3333, 0.0693], ["C", 0.5, 0.6667, 0.0693], ["C", 0.5, 0.1667, 0.0693], ["C", 0.6667, 0.5, 0.0693], ["C", 0.8333, 0.8333, 0.0693], ["C", 0.6667, 1.0, 0.0693], ["C", 0.8333, 0.3333, 0.0693], ["C", 0.0, 0.6667, 0.0693], ["C", 0.0, 0.1667, 0.0693], ["Si", 0.1667, 0.5, 0.111], ["Si", 0.3333, 0.8333, 0.111], ["Si", 0.1667, 1.0, 0.111], ["Si", 0.3333, 0.3333, 0.111], ["Si", 0.5, 0.6667, 0.111], ["Si", 0.5, 0.1667, 0.111], ["Si", 0.6667, 0.5, 0.111], ["Si", 0.8333, 0.8333, 0.111], ["Si", 0.6667, 1.0, 0.111], ["Si", 0.8333, 0.3333, 0.111], ["Si", 0.0, 0.6667, 0.111], ["Si", 0.0, 0.1667, 0.111], ["C", 0.1667, 0.6667, 0.1249], ["C", 0.3333, 0.0, 0.1249], ["C", 0.1667, 0.1667, 0.1249], ["C", 0.3333, 0.5, 0.1249], ["C", 0.5, 0.8333, 0.1249], ["C", 0.5, 0.3333, 0.1249], ["C", 0.6667, 0.6667, 0.1249], ["C", 0.8333, 0.0, 0.1249], ["C", 0.6667, 0.1667, 0.1249], ["C", 0.8333, 0.5, 0.1249], ["C", 0.0, 0.8333, 0.1249], ["C", 0.0, 0.3333, 0.1249], ["Si", 0.1667, 0.6667, 0.1665], ["Si", 0.3333, 0.0, 0.1665], ["Si", 0.1667, 0.1667, 0.1665], ["Si", 0.3333, 0.5, 0.1665], ["Si", 0.5, 0.8333, 0.1665], ["Si", 0.5, 0.3333, 0.1665], ["Si", 0.6667, 0.6667, 0.1665], ["Si", 0.8333, 0.0, 0.1665], ["Si", 0.6667, 0.1667, 0.1665], ["Si", 0.8333, 0.5, 0.1665], ["Si", 0.0, 0.8333, 0.1665], ["Si", 0.0, 0.3333, 0.1665], ["C", 1.0, 0.5, 0.1803], ["C", 0.1667, 0.8333, 0.1803], ["C", 0.0, 0.0, 0.1803], ["C", 0.1667, 0.3333, 0.1803], ["C", 0.3333, 0.6667, 0.1803], ["C", 0.3333, 0.1667, 0.1803], ["C", 0.5, 0.5, 0.1803], ["C", 0.6667, 0.8333, 0.1803], ["C", 0.5, 1.0, 0.1803], ["C", 0.6667, 0.3333, 0.1803], ["C", 0.8333, 0.6667, 0.1803], ["C", 0.8333, 0.1667, 0.1803], ["Si", 1.0, 0.5, 0.222], ["Si", 0.1667, 0.8333, 0.222], ["Si", 0.0, 0.0, 0.222], ["Si", 0.1667, 0.3333, 0.222], ["Si", 0.3333, 0.6667, 0.222], ["Si", 0.3333, 0.1667, 0.222], ["Si", 0.5, 0.5, 0.222], ["Si", 0.6667, 0.8333, 0.222], ["Si", 0.5, 1.0, 0.222], ["Si", 0.6667, 0.3333, 0.222], ["Si", 0.8333, 0.6667, 0.222], ["Si", 0.8333, 0.1667, 0.222], ["C", 0.1667, 0.6667, 0.2359], ["C", 0.3333, 0.0, 0.2359], ["C", 0.1667, 0.1667, 0.2359], ["C", 0.3333, 0.5, 0.2359], ["C", 0.5, 0.8333, 0.2359], ["C", 0.5, 0.3333, 0.2359], ["C", 0.6667, 0.6667, 0.2359], ["C", 0.8333, 0.0, 0.2359], ["C", 0.6667, 0.1667, 0.2359], ["C", 0.8333, 0.5, 0.2359], ["C", 0.0, 0.8333, 0.2359], ["C", 0.0, 0.3333, 0.2359], ["H", 0.1667, 0.6667, 0.2595], ["H", 0.3333, 0.0, 0.2595], ["H", 0.1667, 0.1667, 0.2595], ["H", 0.3333, 0.5, 0.2595], ["H", 0.5, 0.8333, 0.2595], ["H", 0.5, 0.3333, 0.2595], ["H", 0.6667, 0.6667, 0.2595], ["H", 0.8333, 0.0, 0.2595], ["H", 0.6667, 0.1667, 0.2595], ["H", 0.8333, 0.5, 0.2595], ["H", 0.0, 0.8333, 0.2595], ["H", 0.0, 0.3333, 0.2595], ["O", 0.8838, 0.8073, 0.753], ["Y", 0.5338, 0.1961, 0.7226], ["Y", 0.8794, 0.3282, 0.8578], ["O", 0.6654, 0.3312, 0.9614], ["Y", 0.0172, 0.5225, 0.7869], ["O", 0.6889, 0.8584, 0.6405], ["O", 0.6295, 0.8495, 0.7749], ["O", 0.2119, 0.695, 0.6949], ["O", 0.2288, 0.2178, 0.9082], ["Y", 0.4382, 0.345, 0.9325], ["O", 0.8671, 0.4859, 0.8902], ["O", 0.0025, 0.5067, 0.9629], ["O", 0.019, 0.4994, 0.6411], ["O", 0.2588, 0.3163, 0.835], ["Y", 0.3192, 0.9757, 0.9308], ["Y", 0.9675, 0.634, 0.932], ["O", 0.3853, 0.6094, 0.7981], ["Y", 0.2026, 0.177, 0.6715], ["O", 0.8147, 0.879, 0.9135], ["O", 0.4357, 0.5579, 0.7017], ["O", 0.0152, 0.0308, 0.6396], ["Ta", 0.482, 0.0381, 0.8307], ["O", 0.04, 0.5425, 0.834], ["Y", 0.6021, 0.3874, 0.7989], ["O", 0.868, 0.971, 0.8156], ["O", 0.8204, 0.1699, 0.6417], ["O", 0.6673, 0.8336, 0.9668], ["O", 0.5244, 0.0166, 0.7885], ["O", 0.508, 0.867, 0.6891], ["Ta", 0.4846, 0.7738, 0.893], ["O", 0.6179, 0.5849, 0.7534], ["Y", 0.4149, 0.5429, 0.842], ["O", 0.8066, 0.6514, 0.6413], ["O", 0.1544, 0.4489, 0.7585], ["O", 0.9126, 0.1007, 0.7514], ["O", 0.1587, 0.8245, 0.9637], ["Ta", 0.7242, 0.5258, 0.871], ["O", 0.152, 0.1196, 0.7849], ["O", 0.6045, 0.791, 0.8617], ["O", 0.0835, 0.0525, 0.8535], ["O", 0.0209, 0.3827, 0.6997], ["Y", 0.7529, 0.7494, 0.7936], ["Ta", 0.0852, 0.158, 0.819], ["O", 0.5115, 0.4385, 0.8746], ["Y", 0.3299, 0.1918, 0.8689], ["O", 0.0006, 0.0092, 0.9638], ["Y", 0.3817, 0.403, 0.738], ["Y", 0.0235, 0.1709, 0.9325], ["O", 0.5104, 0.6603, 0.9203], ["O", 0.3428, 0.9849, 0.8626], ["O", 0.1756, 0.3368, 0.6423], ["O", 0.737, 0.4332, 0.7118], ["Y", 0.8498, 0.9198, 0.8658], ["O", 0.3328, 0.7022, 0.6394], ["Y", 0.0609, 0.0185, 0.7409], ["Ta", 0.6751, 0.0007, 0.6691], ["O", 0.1792, 0.3358, 0.9628], ["Y", 0.8972, 0.8476, 0.668], ["O", 0.4267, 0.2896, 0.6988], ["Ta", 0.0103, 0.3008, 0.7368], ["Ta", 0.805, 0.6047, 0.7372], ["O", 0.4829, 0.2866, 0.7589], ["Y", 0.3208, 0.8916, 0.6652], ["Y", 0.6792, 0.1724, 0.9303], ["O", 0.4858, 0.1925, 0.9095], ["O", 0.7517, 0.6809, 0.7021], ["O", 0.1359, 0.8264, 0.6396], ["O", 0.7233, 0.3973, 0.8417], ["O", 0.4986, 0.0073, 0.963], ["O", 0.5221, 0.0048, 0.6396], ["O", 0.7879, 0.9532, 0.6943], ["O", 0.8351, 0.6909, 0.9648], ["O", 0.1471, 0.783, 0.9044], ["Y", 0.7724, 0.0918, 0.7892], ["O", 0.4746, 0.5086, 0.6401], ["O", 0.668, 0.3524, 0.6425], ["Y", 0.605, 0.7694, 0.7214], ["O", 0.8448, 0.7164, 0.8575], ["O", 0.8692, 0.196, 0.8973], ["O", 0.3974, 0.7544, 0.7423], ["O", 0.9733, 0.2547, 0.8173], ["O", 0.5349, 0.5299, 0.9648], ["Y", 0.6006, 0.487, 0.6727], ["O", 0.7177, 0.5797, 0.914], ["O", 0.4486, 0.191, 0.824], ["O", 0.3086, 0.646, 0.8754], ["O", 0.8628, 0.3091, 0.7622], ["O", 0.6851, 0.1565, 0.6935], ["O", 0.6781, 0.1117, 0.8392], ["O", 0.3373, 0.1441, 0.6414], ["O", 0.3352, 0.1592, 0.9634], ["O", 0.0883, 0.9718, 0.6955], ["O", 0.509, 0.943, 0.9086], ["Ta", 0.7024, 0.7224, 0.9386], ["O", 0.2163, 0.7454, 0.7771], ["Y", 0.172, 0.7411, 0.8593], ["Y", 0.2505, 0.5318, 0.671], ["Y", 0.8449, 0.3628, 0.6707], ["O", 0.0131, 0.6563, 0.7364], ["O", 0.8365, 0.167, 0.9625], ["O", 0.1584, 0.2469, 0.7213], ["O", 0.3138, 0.9636, 0.7242], ["Ta", 0.2248, 0.7675, 0.7326], ["Ta", 0.422, 0.7869, 0.7854], ["O", 0.6042, 0.5655, 0.8204], ["O", 0.8176, 0.5501, 0.7795], ["O", 0.3744, 0.8233, 0.8261]]}, "structure_after_r2scan": {"lattice_angstrom": [[9.228, 5.328, 0.0], [-9.228, 5.328, 0.0], [0.0, 0.0, 45.363]], "sites_fractional": [["Si", 0.0, 0.4993, 0.6051], ["Si", 0.1572, 0.8304, 0.6042], ["Si", 0.0015, 0.0049, 0.6038], ["Si", 0.1665, 0.3324, 0.6058], ["Si", 0.3308, 0.6725, 0.6023], ["Si", 0.3341, 0.1635, 0.6051], ["Si", 0.494, 0.5018, 0.6044], ["Si", 0.6687, 0.8337, 0.6029], ["Si", 0.5018, 0.9992, 0.6039], ["Si", 0.6652, 0.3349, 0.6057], ["Si", 0.8254, 0.6594, 0.6045], ["Si", 0.8308, 0.1647, 0.6045], ["C", 0.1622, 0.667, 0.5898], ["C", 0.3318, 0.9963, 0.5911], ["C", 0.1695, 0.1686, 0.5906], ["C", 0.3288, 0.5015, 0.5907], ["C", 0.5021, 0.8345, 0.5895], ["C", 0.4987, 0.3347, 0.5916], ["C", 0.6628, 0.6646, 0.5902], ["C", 0.8338, 0.0018, 0.5899], ["C", 0.6656, 0.1684, 0.5911], ["C", 0.8324, 0.4981, 0.5907], ["C", 0.9927, 0.832, 0.5908], ["C", 0.9992, 0.3309, 0.5915], ["Si", 0.1653, 0.6665, 0.5485], ["Si", 0.3331, 0.9991, 0.5491], ["Si", 0.1673, 0.1674, 0.549], ["Si", 0.3321, 0.4998, 0.5488], ["Si", 0.5005, 0.8336, 0.5483], ["Si", 0.5, 0.3336, 0.5493], ["Si", 0.6659, 0.666, 0.5486], ["Si", 0.8337, 0.0006, 0.5485], ["Si", 0.6665, 0.1673, 0.549], ["Si", 0.8331, 0.4995, 0.5491], ["Si", 0.9983, 0.8327, 0.5489], ["Si", 0.9999, 0.3326, 0.5493], ["C", 0.1667, 0.5, 0.5348], ["C", 0.3333, 0.8333, 0.5348], ["C", 0.1667, 1.0, 0.5348], ["C", 0.3333, 0.3333, 0.5348], ["C", 0.5, 0.6667, 0.5348], ["C", 0.5, 0.1667, 0.5348], ["C", 0.6667, 0.5, 0.5348], ["C", 0.8333, 0.8333, 0.5348], ["C", 0.6667, 1.0, 0.5348], ["C", 0.8333, 0.3333, 0.5348], ["C", 0.0, 0.6667, 0.5348], ["C", 0.0, 0.1667, 0.5348], ["Si", 0.1667, 0.5, 0.4931], ["Si", 0.3333, 0.8333, 0.4931], ["Si", 0.1667, 1.0, 0.4931], ["Si", 0.3333, 0.3333, 0.4931], ["Si", 0.5, 0.6667, 0.4931], ["Si", 0.5, 0.1667, 0.4931], ["Si", 0.6667, 0.5, 0.4931], ["Si", 0.8333, 0.8333, 0.4931], ["Si", 0.6667, 1.0, 0.4931], ["Si", 0.8333, 0.3333, 0.4931], ["Si", 0.0, 0.6667, 0.4931], ["Si", 0.0, 0.1667, 0.4931], ["C", 0.1667, 0.6667, 0.4792], ["C", 0.3333, 0.0, 0.4792], ["C", 0.1667, 0.1667, 0.4792], ["C", 0.3333, 0.5, 0.4792], ["C", 0.5, 0.8333, 0.4792], ["C", 0.5, 0.3333, 0.4792], ["C", 0.6667, 0.6667, 0.4792], ["C", 0.8333, 0.0, 0.4792], ["C", 0.6667, 0.1667, 0.4792], ["C", 0.8333, 0.5, 0.4792], ["C", 0.0, 0.8333, 0.4792], ["C", 0.0, 0.3333, 0.4792], ["Si", 0.1667, 0.6667, 0.4376], ["Si", 0.3333, 0.0, 0.4376], ["Si", 0.1667, 0.1667, 0.4376], ["Si", 0.3333, 0.5, 0.4376], ["Si", 0.5, 0.8333, 0.4376], ["Si", 0.5, 0.3333, 0.4376], ["Si", 0.6667, 0.6667, 0.4376], ["Si", 0.8333, 0.0, 0.4376], ["Si", 0.6667, 0.1667, 0.4376], ["Si", 0.8333, 0.5, 0.4376], ["Si", 0.0, 0.8333, 0.4376], ["Si", 0.0, 0.3333, 0.4376], ["C", 1.0, 0.5, 0.4238], ["C", 0.1667, 0.8333, 0.4238], ["C", 0.0, 0.0, 0.4238], ["C", 0.1667, 0.3333, 0.4238], ["C", 0.3333, 0.6667, 0.4238], ["C", 0.3333, 0.1667, 0.4238], ["C", 0.5, 0.5, 0.4238], ["C", 0.6667, 0.8333, 0.4238], ["C", 0.5, 1.0, 0.4238], ["C", 0.6667, 0.3333, 0.4238], ["C", 0.8333, 0.6667, 0.4238], ["C", 0.8333, 0.1667, 0.4238], ["Si", 1.0, 0.5, 0.3821], ["Si", 0.1667, 0.8333, 0.3821], ["Si", 0.0, 0.0, 0.3821], ["Si", 0.1667, 0.3333, 0.3821], ["Si", 0.3333, 0.6667, 0.3821], ["Si", 0.3333, 0.1667, 0.3821], ["Si", 0.5, 0.5, 0.3821], ["Si", 0.6667, 0.8333, 0.3821], ["Si", 0.5, 1.0, 0.3821], ["Si", 0.6667, 0.3333, 0.3821], ["Si", 0.8333, 0.6667, 0.3821], ["Si", 0.8333, 0.1667, 0.3821], ["C", 0.1667, 0.6667, 0.3682], ["C", 0.3333, 0.0, 0.3682], ["C", 0.1667, 0.1667, 0.3682], ["C", 0.3333, 0.5, 0.3682], ["C", 0.5, 0.8333, 0.3682], ["C", 0.5, 0.3333, 0.3682], ["C", 0.6667, 0.6667, 0.3682], ["C", 0.8333, 0.0, 0.3682], ["C", 0.6667, 0.1667, 0.3682], ["C", 0.8333, 0.5, 0.3682], ["C", 0.0, 0.8333, 0.3682], ["C", 0.0, 0.3333, 0.3682], ["H", 0.1667, 0.6667, 0.3446], ["H", 0.3333, 0.0, 0.3446], ["H", 0.1667, 0.1667, 0.3446], ["H", 0.3333, 0.5, 0.3446], ["H", 0.5, 0.8333, 0.3446], ["H", 0.5, 0.3333, 0.3446], ["H", 0.6667, 0.6667, 0.3446], ["H", 0.8333, 0.0, 0.3446], ["H", 0.6667, 0.1667, 0.3446], ["H", 0.8333, 0.5, 0.3446], ["H", 0.0, 0.8333, 0.3446], ["H", 0.0, 0.3333, 0.3446], ["Si", 0.9997, 0.4949, 0.9982], ["Si", 0.1647, 0.831, 0.9993], ["Si", 0.0002, 0.0005, 0.9981], ["Si", 0.1707, 0.3315, 0.9985], ["Si", 0.3341, 0.6663, 0.0074], ["Si", 0.3305, 0.1605, 0.9995], ["Si", 0.5102, 0.5042, 0.0004], ["Si", 0.6708, 0.8344, 0.0018], ["Si", 0.5007, 0.0026, 0.999], ["Si", 0.6674, 0.3323, 0.9972], ["Si", 0.8354, 0.6682, 0.0009], ["Si", 0.8339, 0.1655, 0.9989], ["C", 0.1656, 0.6639, 0.0136], ["C", 0.3326, 0.9962, 0.0137], ["C", 0.1673, 0.1654, 0.0135], ["C", 0.338, 0.5003, 0.0129], ["C", 0.5017, 0.8349, 0.0135], ["C", 0.5001, 0.3318, 0.0126], ["C", 0.6703, 0.6683, 0.0153], ["C", 0.8348, 0.0009, 0.0139], ["C", 0.6678, 0.1671, 0.013], ["C", 0.8342, 0.4993, 0.0126], ["C", 0.0013, 0.8343, 0.0135], ["C", 0.003, 0.332, 0.0128], ["Si", 0.1656, 0.6661, 0.056], ["Si", 0.333, 0.9997, 0.0551], ["Si", 0.1659, 0.1658, 0.0549], ["Si", 0.3337, 0.499, 0.056], ["Si", 0.5006, 0.8345, 0.0562], ["Si", 0.5004, 0.3328, 0.0547], ["Si", 0.6679, 0.6667, 0.0561], ["Si", 0.8344, 0.0006, 0.0553], ["Si", 0.6668, 0.1673, 0.0547], ["Si", 0.8329, 0.499, 0.0547], ["Si", 0.0004, 0.8343, 0.0551], ["Si", 1.0, 0.3323, 0.0547], ["C", 0.1667, 0.5, 0.0693], ["C", 0.3333, 0.8333, 0.0693], ["C", 0.1667, 1.0, 0.0693], ["C", 0.3333, 0.3333, 0.0693], ["C", 0.5, 0.6667, 0.0693], ["C", 0.5, 0.1667, 0.0693], ["C", 0.6667, 0.5, 0.0693], ["C", 0.8333, 0.8333, 0.0693], ["C", 0.6667, 1.0, 0.0693], ["C", 0.8333, 0.3333, 0.0693], ["C", 0.0, 0.6667, 0.0693], ["C", 0.0, 0.1667, 0.0693], ["Si", 0.1667, 0.5, 0.111], ["Si", 0.3333, 0.8333, 0.111], ["Si", 0.1667, 1.0, 0.111], ["Si", 0.3333, 0.3333, 0.111], ["Si", 0.5, 0.6667, 0.111], ["Si", 0.5, 0.1667, 0.111], ["Si", 0.6667, 0.5, 0.111], ["Si", 0.8333, 0.8333, 0.111], ["Si", 0.6667, 1.0, 0.111], ["Si", 0.8333, 0.3333, 0.111], ["Si", 0.0, 0.6667, 0.111], ["Si", 0.0, 0.1667, 0.111], ["C", 0.1667, 0.6667, 0.1249], ["C", 0.3333, 0.0, 0.1249], ["C", 0.1667, 0.1667, 0.1249], ["C", 0.3333, 0.5, 0.1249], ["C", 0.5, 0.8333, 0.1249], ["C", 0.5, 0.3333, 0.1249], ["C", 0.6667, 0.6667, 0.1249], ["C", 0.8333, 0.0, 0.1249], ["C", 0.6667, 0.1667, 0.1249], ["C", 0.8333, 0.5, 0.1249], ["C", 0.0, 0.8333, 0.1249], ["C", 0.0, 0.3333, 0.1249], ["Si", 0.1667, 0.6667, 0.1665], ["Si", 0.3333, 0.0, 0.1665], ["Si", 0.1667, 0.1667, 0.1665], ["Si", 0.3333, 0.5, 0.1665], ["Si", 0.5, 0.8333, 0.1665], ["Si", 0.5, 0.3333, 0.1665], ["Si", 0.6667, 0.6667, 0.1665], ["Si", 0.8333, 0.0, 0.1665], ["Si", 0.6667, 0.1667, 0.1665], ["Si", 0.8333, 0.5, 0.1665], ["Si", 0.0, 0.8333, 0.1665], ["Si", 0.0, 0.3333, 0.1665], ["C", 1.0, 0.5, 0.1803], ["C", 0.1667, 0.8333, 0.1803], ["C", 0.0, 0.0, 0.1803], ["C", 0.1667, 0.3333, 0.1803], ["C", 0.3333, 0.6667, 0.1803], ["C", 0.3333, 0.1667, 0.1803], ["C", 0.5, 0.5, 0.1803], ["C", 0.6667, 0.8333, 0.1803], ["C", 0.5, 1.0, 0.1803], ["C", 0.6667, 0.3333, 0.1803], ["C", 0.8333, 0.6667, 0.1803], ["C", 0.8333, 0.1667, 0.1803], ["Si", 1.0, 0.5, 0.222], ["Si", 0.1667, 0.8333, 0.222], ["Si", 0.0, 0.0, 0.222], ["Si", 0.1667, 0.3333, 0.222], ["Si", 0.3333, 0.6667, 0.222], ["Si", 0.3333, 0.1667, 0.222], ["Si", 0.5, 0.5, 0.222], ["Si", 0.6667, 0.8333, 0.222], ["Si", 0.5, 1.0, 0.222], ["Si", 0.6667, 0.3333, 0.222], ["Si", 0.8333, 0.6667, 0.222], ["Si", 0.8333, 0.1667, 0.222], ["C", 0.1667, 0.6667, 0.2359], ["C", 0.3333, 0.0, 0.2359], ["C", 0.1667, 0.1667, 0.2359], ["C", 0.3333, 0.5, 0.2359], ["C", 0.5, 0.8333, 0.2359], ["C", 0.5, 0.3333, 0.2359], ["C", 0.6667, 0.6667, 0.2359], ["C", 0.8333, 0.0, 0.2359], ["C", 0.6667, 0.1667, 0.2359], ["C", 0.8333, 0.5, 0.2359], ["C", 0.0, 0.8333, 0.2359], ["C", 0.0, 0.3333, 0.2359], ["H", 0.1667, 0.6667, 0.2595], ["H", 0.3333, 0.0, 0.2595], ["H", 0.1667, 0.1667, 0.2595], ["H", 0.3333, 0.5, 0.2595], ["H", 0.5, 0.8333, 0.2595], ["H", 0.5, 0.3333, 0.2595], ["H", 0.6667, 0.6667, 0.2595], ["H", 0.8333, 0.0, 0.2595], ["H", 0.6667, 0.1667, 0.2595], ["H", 0.8333, 0.5, 0.2595], ["H", 0.0, 0.8333, 0.2595], ["H", 0.0, 0.3333, 0.2595], ["O", 0.8695, 0.7837, 0.7545], ["Y", 0.5234, 0.1703, 0.7207], ["Y", 0.8799, 0.3028, 0.8595], ["O", 0.6654, 0.3285, 0.9612], ["Y", 0.0231, 0.4858, 0.7916], ["O", 0.6858, 0.847, 0.6391], ["O", 0.6307, 0.8179, 0.7789], ["O", 0.2174, 0.6499, 0.6957], ["O", 0.2181, 0.2172, 0.9067], ["Y", 0.4081, 0.3253, 0.9339], ["O", 0.8276, 0.4445, 0.8916], ["O", 0.0032, 0.4988, 0.9627], ["O", 0.0019, 0.4917, 0.6407], ["O", 0.2551, 0.2897, 0.8374], ["Y", 0.3197, 0.9548, 0.9312], ["Y", 0.9635, 0.6242, 0.9318], ["O", 0.3829, 0.5821, 0.8007], ["Y", 0.1959, 0.1629, 0.6719], ["O", 0.7336, 0.8651, 0.9108], ["O", 0.4602, 0.5428, 0.7035], ["O", 0.011, 0.0199, 0.6399], ["Ta", 0.4822, 0.0214, 0.83], ["O", 0.0531, 0.5164, 0.8389], ["Y", 0.6084, 0.3627, 0.7949], ["O", 0.8697, 0.946, 0.8201], ["O", 0.8157, 0.153, 0.6415], ["O", 0.6677, 0.824, 0.966], ["O", 0.528, 0.9931, 0.7885], ["O", 0.5087, 0.8259, 0.6874], ["Ta", 0.5269, 0.7761, 0.8931], ["O", 0.62, 0.5464, 0.7561], ["Y", 0.4163, 0.5186, 0.8445], ["O", 0.8027, 0.6422, 0.6406], ["O", 0.1518, 0.4256, 0.7597], ["O", 0.9025, 0.0662, 0.7527], ["O", 0.1541, 0.8136, 0.9636], ["Ta", 0.7251, 0.5014, 0.8651], ["O", 0.1413, 0.0852, 0.7879], ["O", 0.6184, 0.7647, 0.8578], ["O", 0.0853, 0.0222, 0.8566], ["O", 0.9901, 0.3346, 0.7032], ["Y", 0.7613, 0.7224, 0.7982], ["Ta", 0.08, 0.1265, 0.8222], ["O", 0.5252, 0.4204, 0.8762], ["Y", 0.329, 0.17, 0.8701], ["O", 0.9946, 0.0049, 0.9626], ["Y", 0.3822, 0.381, 0.739], ["Y", 0.0215, 0.1785, 0.9335], ["O", 0.5, 0.6191, 0.9185], ["O", 0.3427, 0.968, 0.8615], ["O", 0.1784, 0.3342, 0.6427], ["O", 0.7322, 0.4107, 0.7126], ["Y", 0.8571, 0.8634, 0.8695], ["O", 0.3295, 0.6927, 0.6382], ["Y", 0.0572, 0.991, 0.7424], ["Ta", 0.6722, 0.9773, 0.6688], ["O", 0.1913, 0.3357, 0.9629], ["Y", 0.9061, 0.8327, 0.6681], ["O", 0.4211, 0.2716, 0.6985], ["Ta", 0.0039, 0.2691, 0.7394], ["Ta", 0.8111, 0.5843, 0.7378], ["O", 0.4645, 0.2471, 0.7585], ["Y", 0.3149, 0.859, 0.6666], ["Y", 0.6765, 0.1691, 0.9306], ["O", 0.4636, 0.1727, 0.9107], ["O", 0.7604, 0.6643, 0.7027], ["O", 0.1398, 0.8265, 0.6402], ["O", 0.7394, 0.3783, 0.8373], ["O", 0.5, 0.0014, 0.9631], ["O", 0.5127, 0.9898, 0.6405], ["O", 0.7917, 0.9371, 0.6937], ["O", 0.8275, 0.6761, 0.964], ["O", 0.141, 0.7669, 0.9041], ["Y", 0.7714, 0.0615, 0.7921], ["O", 0.4812, 0.5094, 0.6408], ["O", 0.6688, 0.3417, 0.6424], ["Y", 0.6229, 0.7555, 0.7238], ["O", 0.8558, 0.6855, 0.8472], ["O", 0.8706, 0.2002, 0.9012], ["O", 0.4084, 0.7307, 0.7434], ["O", 0.9739, 0.23, 0.8192], ["O", 0.5379, 0.5226, 0.9643], ["Y", 0.6065, 0.4713, 0.6729], ["O", 0.782, 0.654, 0.9063], ["O", 0.4561, 0.1789, 0.8238], ["O", 0.3424, 0.6428, 0.8761], ["O", 0.8609, 0.2787, 0.7667], ["O", 0.6694, 0.1277, 0.6925], ["O", 0.6744, 0.0906, 0.8408], ["O", 0.3363, 0.153, 0.6409], ["O", 0.3264, 0.1442, 0.9638], ["O", 0.091, 0.9586, 0.6965], ["O", 0.5024, 0.9255, 0.907], ["Ta", 0.6861, 0.7002, 0.9385], ["O", 0.2134, 0.708, 0.7762], ["Y", 0.1961, 0.7204, 0.8614], ["Y", 0.3105, 0.5369, 0.6686], ["Y", 0.8455, 0.3413, 0.6703], ["O", 0.0194, 0.6591, 0.7325], ["O", 0.8338, 0.1648, 0.963], ["O", 0.1556, 0.2217, 0.7244], ["O", 0.3199, 0.9259, 0.7197], ["Ta", 0.2282, 0.7337, 0.7319], ["Ta", 0.4233, 0.7586, 0.7864], ["O", 0.602, 0.5247, 0.822], ["O", 0.8353, 0.5289, 0.779], ["O", 0.3702, 0.8052, 0.8251]]}, "definitions": "The barrier for holes is the channel's valence edge less the insulator's, and that for electrons is the insulator's conduction edge less the channel's. By our own rule, the glass's valence edge passes over one filled level for every 20 anions, which in oxides usually puts it 0.2 to 0.7 eV under the highest, and with nitrogen can put it further. Its conduction edge passes over up to as many empty levels that are spread over fewer than ten atoms.", "run_times": ["r²SCAN and HSE06 on the channel's crystal (8 atoms): 8 s on 16 vCPUs (Intel Xeon).", "melt, quench and vibrations of the glass with PET-MAD, 6 runs (101 atoms): 1,270 to 1,423 s each on 4 vCPUs (AMD EPYC).", "r²SCAN relaxation of the glass in the DFT code, 6 runs (101 atoms): 115 to 1,038 s each on 16 vCPUs (AMD EPYC, Intel Xeon).", "levels of the glass in the DFT code, once with HSE06 and twice with dielectric-dependent PBE0, 6 runs (101 atoms): 307 to 433 s each on 16 vCPUs (Intel Xeon).", "melt and quench of the insulator on the channel with PET-MAD, 10 runs (275 atoms): 508 to 1,639 s each on 16 vCPUs (AMD EPYC, Intel Xeon).", "r²SCAN relaxation of the stack in the DFT code, 10 runs (371 atoms): 217 to 518 s each on 16 vCPUs (Intel Xeon)."]}